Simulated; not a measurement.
{"formula": "KInCr2O8", "space_group": "R-3", "property": "refractive index and optical absorption", "method": {"name": "r²SCAN by independent particles, moved to HSE06's gap, without excitons, local fields, phonons or spin–orbit coupling", "program": "dft", "known_error": "In our tests on 54 crystals with direct gaps over 1.2 eV, it missed the refractive index measured below the gap by 3% on average, while Abbe numbers were about a quarter too high, and absorption near the edge was often only half the measured."}, "notes": ["The chromate ion also absorbs light below this gap, by an excitation within the ion, so the gap is no edge of absorption. The onsets and the Abbe number are then too high, and the index too low.", "The onsets share the error of HSE06's gap. We have no test on chromates, and in our tests on 35 oxides of other early transition metals with wide gaps, HSE06 lay 1.0 eV above the measured edge of absorption on average.", "Coordinates of k are in the reciprocal axes of the conventional cell.", "The remaining notes are on the crystal's structure and ground state.", "In a chromate or an alkali metal's vanadate, the gap in r²SCAN can be too wide, as four were by 15 to 23% in our tests."], "structure": {"cell": {"a": 5.174, "c": 22.244}, "sites": [["K", "3a", 0, 0, 0], ["In", "3b", 0, 0, 0.5], ["Cr", "6c", 0, 0, 0.2467], ["O", "6c", 0, 0, 0.3185], ["O", "18f", 0.0202, 0.3728, 0.89]], "relaxed_in": "r²SCAN", "starting_structure": "a calculated one from the Alexandria database"}, "values": {"refractive_index_at_long_wavelengths": 2.04, "electronic_permittivity": 4.14, "refractive_index_at_589_nm": 2.12, "refractive_index_at_589_nm_by_polarisation": {"across c": 2.1, "along c": 2.15}, "birefringence_at_long_wavelengths": 0.046, "birefringence_at_589_nm": 0.053, "abbe_number": 17, "onset_of_direct_absorption_at_1_per_μm_eV": 4.11, "onset_above_band_gap_eV": 0.05, "onset_of_direct_absorption_at_10_per_μm_eV": 4.26, "direct_absorption_at_589_nm_per_μm": 0, "efficiency_of_an_ideal_solar_cell_0.5_μm_thick_by_direct_absorption_percent": 0.0}, "ground_state": {"method": "r²SCAN", "program": "dft", "energy_above_hull_meV_per_atom": 0, "magnetic_order": "none"}, "notes_on_the_results": {"notes": ["Every transition is moved up by 1.13 eV, which makes the least direct gap 4.11 eV, as in HSE06. The band gap in HSE06 is 4.06 eV, and without phonons nothing is absorbed between the two.", "The transition across r²SCAN's least direct gap, at a point near k = (0.66, −0.35, 0.43), is weak: its Kane energy 2|p|²/m is 0.09 eV, as a mean over polarisations (0.12 across c and 0.02 along c). The first transition at that point whose mean Kane energy is 1 eV or more lies 2.29 eV higher.", "The polarisations' onsets lie close together: their spread, from where one reaches 1 per μm to where all do, is 0.02 eV.", "Up to 11 eV, the mean ε₂, smoothed by 0.1 eV, has peaks of 6.8 at 4.6 eV, 5.1 at 6.4 eV, 5.5 at 7.7 eV and 1.7 at 10.1 eV."]}, "run_times": {"this_property": ["HSE06 single point with band energies (12 atoms, 49 k-points, bands at 5 k-points): 10 s on 16 vCPUs (AMD EPYC).", "r²SCAN single point with independent-particle optics (12 atoms, 108 k-points, 97 bands, k·p interpolation between the k-points): 47 s on 4 vCPUs (Intel Xeon).", "r²SCAN single point with independent-particle optics (12 atoms, 108 k-points, 1 k-point for the optics, 30 empty bands): 21 s on 4 vCPUs (Intel Xeon).", "Together these used 7.2 vCPU-minutes."]}}